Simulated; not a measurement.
{"formula": "La2NiPt3Sb4", "space_group": "P-4m2", "property": "relaxed structure and formation energy", "method": {"name": "r²SCAN", "program": "our DFT code", "known_error": "On compounds other than oxides and halides in our tests, it missed measured formation enthalpies by 0.06 eV per atom and volumes by 1.6% on average. Its competing phases and elements may have used any of our builds. Put on one zero, their energies agreed within 0.13 meV per atom in nine of ten, but about one magnetic run in fifty ended in another state."}, "notes": ["A learned potential took the relaxation's first steps, and DFT finished it. No distortion of lower symmetry was looked for, except any that an order of spins or orbitals brings, so the crystal may be unstable against one.", "The values with spin–orbit coupling rest on a further run, with no atom moved. All the others leave it out. In our tests on six compounds, our DFT code and VASP differed by 0.01 eV per atom on average in the coupling's effect on the formation energy.", "The hull is built from a list of measured and predicted phases of these elements, in the same method. Most of those were relaxed by a learned potential and then loosely by DFT, which in a few left the potential's cell as it was.", "In our tests the cohesive energies of 22 transition metals missed by 0.4 eV per atom on average, and a compound carries its elements' errors in proportion.", "The states at the Fermi level are averaged over about 0.1 eV.", "A label such as Pt1 counts that element's sites, in the structure's order.", "The formation energy is relative to double hcp La, ferromagnetic fcc Ni, fcc Pt and rhombohedral Sb.", "Our list of phases has no other structure of this formula, so none was compared."], "structure": {"cell": {"a": 4.633, "c": 10.477}, "sites": [["La", "2g", 0, 0.5, 0.235], ["Ni", "1a", 0, 0, 0], ["Pt", "1b", 0.5, 0.5, 0], ["Pt", "2g", 0, 0.5, 0.6279], ["Sb", "1c", 0.5, 0.5, 0.5], ["Sb", "1d", 0, 0, 0.5], ["Sb", "2g", 0, 0.5, 0.8779]], "relaxed_in": "r²SCAN", "before_relaxation": {"source": "a calculated one from the Alexandria database", "space_group": "P-4m2", "cell": {"a": 4.649, "c": 10.584}, "sites": [["La", "2g", 0, 0.5, 0.2349], ["Ni", "1a", 0, 0, 0], ["Pt", "1b", 0.5, 0.5, 0], ["Pt", "2g", 0, 0.5, 0.6296], ["Sb", "1c", 0.5, 0.5, 0.5], ["Sb", "1d", 0, 0, 0.5], ["Sb", "2g", 0, 0.5, 0.8778]]}}, "values": {"formation_energy_eV_per_atom": -0.909, "energy_above_hull_meV_per_atom": 54, "cohesive_energy_eV_per_atom": 4.88, "band_gap_eV": 0.0, "states_at_fermi_level_per_eV_per_atom": 0.32, "unenhanced_sommerfeld_coefficient_mJ_per_K2_per_mol_of_atoms": 0.75, "density_g_per_cm3": 10.4, "volume_Å3_per_atom": 22.49, "magnetic_order": "none", "formation_energy_with_spin_orbit_eV_per_atom": -0.888, "band_gap_with_spin_orbit_eV": 0.0, "states_at_fermi_level_with_spin_orbit_per_eV_per_atom": 0.33, "dimensions_of_bonding": 3, "is_polar": false, "nearest_neighbours_Å": {"Pt–Sb": 2.62, "Ni–Sb": 2.65, "La–Ni": 3.38}, "neighbours": {"La": "2 Ni at 3.38 Å, 6 Pt (2 at 3.38 and 4 at 3.58 Å) and 8 Sb (4 at 3.48 and 4 at 3.62 Å) [1 more Sb at 3.74 Å]", "Ni": "4 Sb at 2.65 Å, 4 Pt at 3.28 Å and 4 La at 3.38 Å", "Pt1": "4 Sb at 2.65 Å, 4 Ni at 3.28 Å and 4 La at 3.38 Å", "Pt2": "5 Sb (1 at 2.62 and 4 at 2.68 Å) and 4 La at 3.58 Å", "Sb1 and Sb2": "4 Pt at 2.68 Å, 4 Sb at 3.28 Å and 4 La at 3.62 Å [distorted cuboctahedron]", "Sb3": "3 Pt (1 at 2.62 and 2 at 2.65 Å), 2 Ni at 2.65 Å and 4 La at 3.48 Å [1 more La at 3.74 Å]"}, "lowest_mixture_of_other_formulas": [{"formula": "LaPtSb", "space_group": "P6_3mc", "share_of_atoms": 0.6, "formation_energy_eV_per_atom": -1.339, "structure_is_by_analogy": true}, {"formula": "PtSb2", "space_group": "Pa-3", "share_of_atoms": 0.3, "formation_energy_eV_per_atom": -0.53, "structure_is_from": "the Materials Project"}, {"formula": "Ni", "share_of_atoms": 0.1}], "energy_above_that_mixture_meV_per_atom": 54}, "notes_on_the_results": {"notes": ["No lower state came from starting with parallel or opposed spins."]}, "run_times": {"relaxation_and_ground_state": ["The learned potential PET-OMat, first guess at the structure, which DFT may not use (10 atoms): 11 s on 4 vCPUs (AMD EPYC).", "Our DFT code, r²SCAN single point, 8 runs: from 14 s (10 atoms, 144 k-points, light settings) to 57 s (20 atoms, 72 k-points, spin-polarised, light settings) on 4 vCPUs (AMD EPYC), summing to 4.0 min.", "Our DFT code, r²SCAN single point (20 atoms, 72 k-points, spin-polarised, light settings): 39 s on 16 vCPUs (AMD EPYC).", "Our DFT code, r²SCAN relaxation (10 atoms, 192 k-points, 5 steps): 12 s on 16 vCPUs (AMD EPYC).", "Our DFT code, r²SCAN single point with band energies (10 atoms, 196 k-points, bands at 121 k-points): 14 s on 16 vCPUs (AMD EPYC).", "Our DFT code, r²SCAN single point with density of states (10 atoms, 147 k-points, 1,176-point k-mesh for the density of states): 16 s on 16 vCPUs (AMD EPYC).", "Our DFT code, r²SCAN+SOC single point with density of states (10 atoms, 147 k-points, 1,176-point k-mesh for the density of states): 51 s on 16 vCPUs (AMD EPYC).", "Together these used 52 vCPU-minutes."]}}